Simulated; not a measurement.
{"formula": "CaY2Al2", "space_group": "P4/mbm", "property": "orbital make-up of the electronic states", "method": {"name": "r²SCAN, with Löwdin's projections of the states", "program": "our DFT code", "known_error": "In our tests on 61 crystals, our DFT code and VASP agreed within 0.05 eV on a centre and 1 point on a share nine times in ten, but another choice of orbitals often changes a share by 10 to 60% of itself, and typically moves a centre by 0.1 eV, or by 0.3 for an early metal's d and 0.7 for a metal's p."}, "notes": ["Our DFT code projects the states on free atoms' orbitals, made orthogonal by Löwdin's method, and our own script averages over energy, so counts and shares are approximate.", "A shell's centre is the mean energy of the middle 80% of its filled states, over all its element's atoms, and its marks are the means around their 10% and 90% points. Its count includes its share of the bonds, so a formally empty shell has one too.", "Energies are from the Fermi level, and states are counted down to −17 eV. A shell may have gaps between its marks, so its centre is a mean and needn't be a level. Weight in a distant band can pull a mark far out, and the centre too.", "Densities of states are of both spins, and are converged to about 5%, except beside narrow peaks and in dips. Those at the Fermi level are averaged over about 0.1 eV, so beside a steep edge they take in its tail.", "The rest of the states lies in shells that aren't named, such as most elements' outer s, or in no orbital, as between the atoms. Most metals' empty p shells aren't projected on, so their neighbours' counts and shares take in part of that weight.", "The empty d shell of Ca is projected on for the shares, and not for the counts.", "The d shells of Ca and Y are wide enough to take in part of the neighbours' states, so their weight in the filled states and at the Fermi level can be too high."], "caution": "The crystal's structure or ground state is in some doubt; see the notes after the results.", "values": {"filled_shells": {"Y 4d": {"electrons_per_atom": 2.1, "centre_eV": -1.34, "lower_mark_eV": -4.2, "upper_mark_eV": -0.2}, "Al 3p": {"electrons_per_atom": 2.6, "centre_eV": -1.59, "lower_mark_eV": -4.0, "upper_mark_eV": -0.5}}, "states_at_the_fermi_level_per_eV_per_atom": 0.6, "mean_states_per_eV_per_atom_in_ranges_from_the_fermi_level": {"−1.5 to 0 eV": 0.85, "−0.3 to 0 eV": 0.68, "0 to 0.3 eV": 0.59, "0 to 1.5 eV": 0.85}, "shares_at_the_fermi_level_percent": {"Y 4d": 57, "Al 3p": 22, "Ca 3d": 13, "the rest": 8}, "states_at_the_fermi_level_per_eV_per_atom_of_its_element": {"Ca 3d": 0.38, "Y 4d": 0.87, "Al 3p": 0.33}}, "structure": {"cell": {"a": 8.332, "c": 3.907}, "sites": [["Ca", "2a", 0, 0, 0], ["Y", "4h", 0.1764, 0.6764, 0.5], ["Al", "4g", 0.3839, 0.8839, 0]], "relaxed_in": "r²SCAN", "starting_structure": "a calculated one from the Alexandria database"}, "ground_state": {"method": "r²SCAN", "program": "our DFT code", "energy_above_hull_meV_per_atom": 55, "magnetic_order": "ferromagnetic"}, "notes_on_the_results": {"notes": ["Within 1.5 eV of the Fermi level the density of states, per eV and atom and averaged over about 0.1 eV, is highest (1.11) at +0.65 eV. Within 1.5 eV of the Fermi level it is lowest (0.58) at the upper end of that range.", "The remaining notes are on the crystal's structure and ground state.", "DFT often gives a metal weak moments that the real one lacks, so this one's may not be real."]}, "run_times": {"this_property": ["Our DFT code, r²SCAN single point with density of states, 4 runs (10 atoms, 225 k-points, 1,088-point k-mesh for the density of states, spin-polarised): 27 to 69 s each on 16 vCPUs, summing to 2.8 min.", "Of these, the runs added for the analysis of the shells (methods run: r²SCAN) used 28 vCPU-minutes.", "Of these, the runs added for the analysis of the Fermi level (methods run: r²SCAN) used 17 vCPU-minutes.", "A calculation may also rest on runs that weren't added for it."]}}